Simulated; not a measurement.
{"formula": "Pb3TiO6", "space_group": "Cmc2_1", "property": "Pockels effect", "method": {"name": "r²SCAN perturbation theory for χ⁽²⁾, the Raman tensors, the Born charges and the vibrations at Γ, in a clamped cell at 0 K and at low optical frequency", "program": "The DFT code, with our own scripts for combining those by Veithen, Gonze and Ghosez's formula", "known_error": "In our tests of χ⁽²⁾, from which the electrons' part follows, on CdTe, ZnGeP₂, GaAs and ZnO, whose gaps in r²SCAN are under 1.5 eV, the largest entries were 1.2, 1.2, 1.35 and 3.2 times those measured with infrared light (ZnO's by Zu et al., arXiv:2304.14532), and a smaller entry was far rougher."}, "notes": ["The electrons' response keeps r²SCAN's own gap, which is about 1.5 eV on its k-mesh, though a mesh can miss the band edges. The electrons' part of r doesn't rest on the vibrations, and is given for its own best directions.", "Where a cation has a lone pair, as Pb, Bi and Sn can, r²SCAN can greatly overstate the polar distortion, as it did in PbTiO₃ and Sn₂P₂S₆.", "The values leave out spin–orbit coupling.", "The remaining notes are on the crystal's structure and ground state.", "The gap in r²SCAN is typically 20 to 30% too narrow, by our tests."], "structure": {"cell": {"a": 9.422, "b": 12.106, "c": 5.428}, "sites": [["Pb", "4a", 0, 0.092, 0], ["Pb", "8b", 0.1904, 0.3976, 0.0466], ["Ti", "4a", 0, 0.2729, 0.5668], ["O", "4a", 0, 0.234, 0.2396], ["O", "4a", 0, 0.4166, 0.5878], ["O", "8b", 0.1464, 0.0172, 0.2752], ["O", "8b", 0.1466, 0.2148, 0.7567]], "relaxed_in": "r²SCAN", "starting_structure": "a calculated one from the Alexandria database"}, "values": {"largest_r_pm_per_V": null, "largest_n3r_pm_per_V": null, "largest_n3r_over_the_permittivity_along_the_field_pm_per_V": null, "largest_electrons_part_pm_per_V": 4.17, "refractive_indices_for_light_polarised": {"along a": 2.411, "along b": 2.409, "along c": 2.402}}, "ground_state": {"method": "r²SCAN", "program": "dft", "energy_above_hull_meV_per_atom": 105, "magnetic_order": "none"}, "notes_on_the_results": {"notes": ["No r is given. A vibration at Γ is imaginary, at 76i cm⁻¹, so in r²SCAN the crystal would distort, unless zero-point motion or heat holds it. The ions' response is given only at a minimum. That vibration's kinetic energy is 92% O. Moving the atoms along the vibration at 76i cm⁻¹ would lower the space group to Cc."]}, "run_times": {"this_property": ["r²SCAN DFPT Raman tensors and χ⁽²⁾ with their ground state (20 atoms, 45 k-points, 175-point k-mesh for the density and further k-points of its own for the field's response): 7.2 min on 16 vCPUs (Intel Xeon).", "r²SCAN DFPT Γ-point phonons, permittivity and Born charges with their ground state (20 atoms, 54 k-points, further k-points of its own for the field's response): 2.1 min on 16 vCPUs (AMD EPYC).", "Together these used 2.5 vCPU-hours."]}}